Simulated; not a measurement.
{"formula": "KSnO2", "space_group": "P-1", "property": "refractive index and optical absorption", "method": {"name": "r²SCAN by independent particles, moved to HSE06's gap, without excitons, local fields, phonons or spin–orbit coupling", "program": "dft", "known_error": "In our tests on 54 crystals with direct gaps over 1.2 eV, it missed the refractive index measured below the gap by 3% on average, while Abbe numbers were about a quarter too high, and absorption near the edge was often only half the measured."}, "notes": ["The onsets share the error of HSE06's gap. In our tests on 31 oxides and halides of Zn, Cd, Ga, In, Ge, Sn or Sb, HSE06's gap was nearly always narrower than the measured one, by 0.55 eV on average.", "Coordinates of k are in the reciprocal axes of the conventional cell.", "The remaining notes are on the crystal's structure and ground state.", "The gap in r²SCAN is typically 20 to 30% too narrow, by our tests."], "structure": {"cell": {"a": 6.613, "b": 6.667, "c": 7.408, "alpha": 96.63, "beta": 115.55, "gamma": 101.63}, "sites": [["K", "2i", 0.2273, 0.0191, 0.2356], ["K", "2i", 0.258, 0.554, 0.5145], ["Sn", "2i", 0.2385, 0.509, 0.0006], ["Sn", "2i", 0.2935, 0.1105, 0.7617], ["O", "2i", 0.0169, 0.3309, 0.0911], ["O", "2i", 0.0887, 0.3106, 0.7173], ["O", "2i", 0.4533, 0.7073, 0.2888], ["O", "2i", 0.4806, 0.3092, 0.0585]], "relaxed_in": "r²SCAN", "starting_structure": "a calculated one from the Materials Project"}, "values": {"refractive_index_at_long_wavelengths": 1.91, "electronic_permittivity": 3.64, "refractive_index_at_589_nm": 1.98, "refractive_index_at_589_nm_by_polarisation": {"at 32° from b": 1.93, "at 38° from c": 1.98, "perpendicular to the bc plane": 2.02}, "birefringence_at_long_wavelengths": 0.087, "birefringence_at_589_nm": 0.095, "abbe_number": 17, "onset_of_direct_absorption_at_1_per_μm_eV": 3.82, "onset_above_band_gap_eV": 0.21, "onset_of_direct_absorption_at_10_per_μm_eV": 3.96, "direct_absorption_at_589_nm_per_μm": 0, "efficiency_of_an_ideal_solar_cell_0.5_μm_thick_by_direct_absorption_percent": 0.2}, "ground_state": {"method": "r²SCAN", "program": "dft", "energy_above_hull_meV_per_atom": 26, "magnetic_order": "none"}, "notes_on_the_results": {"notes": ["Every transition is moved up by 0.59 eV, which makes the least direct gap 3.82 eV, as in HSE06. The band gap in HSE06 is 3.61 eV, and without phonons nothing is absorbed between the two.", "The transition across r²SCAN's least direct gap, at a point near k = (0.03, −0.5, 0.1), is allowed: its Kane energy 2|p|²/m is 1.27 eV, as a mean over polarisations.", "Some polarisation reaches 1 per μm at 3.82 eV, and at 4.00 eV all of them do, a spread of 0.18 eV. The first polarisation lies at 14° from b and the last at 21° from a, 85° apart.", "Up to 11 eV, the mean ε₂, smoothed by 0.1 eV, has 6 peaks, of which the lowest in energy and the most prominent are 3.1 at 4.4 eV, 3.5 at 5.2 eV, 2.9 at 7.5 eV and 2.8 at 9.4 eV."]}, "run_times": {"this_property": ["HSE06 single point with band energies (16 atoms, 36 k-points, bands at 7 k-points): 35 s on 16 vCPUs (AMD EPYC).", "r²SCAN single point with independent-particle optics (16 atoms, 72 k-points, 36-point k-mesh for the optics, 127 bands, k·p interpolation between the k-points): 31 s on 16 vCPUs (Intel Xeon).", "r²SCAN single point with independent-particle optics (16 atoms, 72 k-points, 1 k-point for the optics, 28 empty bands): 13 s on 16 vCPUs (Intel Xeon).", "Together these used 21 vCPU-minutes."]}}